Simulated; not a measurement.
{"formula": "CsSmMgTe3", "space_group": "Cmcm", "property": "band gap", "method": {"name": "HSE06, without phonons or spin–orbit coupling, but for the values that name the coupling", "program": "our DFT code", "known_error": "In our tests on six semiconductors with 4f electrons in the core, HSE06's gap was narrower than the measured one, mostly an edge of absorption, by 0.35 eV on average and by up to 0.6."}, "notes": ["Real 4f levels can lie within the gap, and absorb light below it.", "Coordinates of k are in the reciprocal axes of the conventional cell.", "The remaining notes are on the crystal's structure and ground state.", "Sm is calculated as trivalent, with its 4f electrons held in the core, so their moment and levels are left out. Its PAW file is pslibrary's, regenerated with an added f projector that was set by agreement with VASP.", "Sm's empty 4f level may really lie below the conduction band, and narrow the gap.", "The ground state's values with spin–orbit coupling are our DFT code's without it, plus the changes that VASP finds in r²SCAN, since our DFT code can't add it with our PAW files that hold 4f electrons in the core."], "caution": "The crystal's structure or ground state is in some doubt; see the notes after the results.", "structure": {"cell": {"a": 4.556, "b": 16.683, "c": 11.975}, "sites": [["Cs", "4c", 0, 0.2562, 0.25], ["Sm", "4a", 0, 0, 0], ["Mg", "4c", 0, 0.5397, 0.25], ["Te", "4c", 0, 0.9397, 0.25], ["Te", "8f", 0, 0.3747, 0.5531]], "relaxed_in": "r²SCAN+rVV10", "starting_structure": "a calculated one from the Alexandria database"}, "values": {"band_gap_eV": 2.3, "gap_type": "indirect", "valence_top_at": "Γ", "conduction_bottom_at": "zone-boundary point k = (0, 1, 0)", "least_direct_gap_eV": 2.43, "least_direct_gap_at": "zone-boundary point k = (0, 1, 0)", "band_gap_with_spin_orbit_eV": 2.06, "least_direct_gap_with_spin_orbit_eV": 2.18}, "ground_state": {"method": "r²SCAN+rVV10", "program": "our DFT code", "energy_above_hull_meV_per_atom": 0, "band_gap_eV": 1.92, "band_gap_with_spin_orbit_eV": 1.68, "magnetic_order_without_4f_moments": "none"}, "notes_on_the_results": {"notes": ["The gap with spin–orbit coupling is HSE06's, less the 0.24 eV that the coupling takes from the gap in VASP's r²SCAN on this structure. That is only an estimate, and may be too wide, since VASP's band edges weren't searched for. The least direct gap with it is estimated in the same way. The coupling can't be added in our DFT code, since our PAW files with 4f electrons in the core are only scalar-relativistic.", "The remaining notes are on the crystal's structure and ground state.", "The ground state's band edges weren't searched for again with spin–orbit coupling, so its gap with that may be too wide."]}, "run_times": {"this_property": ["Our DFT code, HSE06 single point with band energies (12 atoms, 24 k-points, bands at 3 k-points): 3.1 min on 16 vCPUs (Intel Xeon)."]}}